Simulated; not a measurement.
{"formula": "MnPt9Al2", "space_group": "P4/mmm", "property": "magnetocrystalline anisotropy and orbital moments", "method": {"name": "r²SCAN with spin–orbit coupling, in the projected form, by second variation, summed by tetrahedra", "program": "dft", "known_error": "On 20 ferromagnetic metals in our tests, given their measured structures and orders, it had the measured easy direction for 16 and the anisotropy constant within a factor of two for 10, but another order can reverse its sign. r²SCAN has no unique form for spins that can tilt. On 60 random magnets with small cells, in the DFT code but with smearing, older PAW data and coarser k-meshes, the spin–orbit part in its multicollinear form, which we trust less, differed from the projected form's by a median of 21%, and had the other sign for 6. In the projected form, second variation came within 10% of self-consistent runs for 56 of the 58 of those that had both."}, "notes": ["These values belong to the calculated collinear order, which may well not be the real one, and another order would have others.", "With so heavy an element, second variation can be a third off a self-consistent result.", "The anisotropy is for 0 K, and includes the dipolar energy. We haven't tested the orbital moments against measurements.", "An element's sites are numbered as they come in the structure.", "The remaining notes are on the crystal's structure and ground state.", "r²SCAN can give a metal moments that are too large, or that the real one lacks, and can choose the wrong order."], "caution": "The crystal's structure or ground state is in some doubt; see the notes after the results.", "values": {"anisotropy_constant_MJ_per_m3": -0.76, "anisotropy_energy_meV_per_magnetic_atom": -0.84, "easy_plane_at_right_angles_to": "c", "direction_is_clear_of_the_k_point_error": true, "field_that_turns_it_out_of_the_plane_T": 6.4, "spin_magnetisation_T": 0.3, "orbital_moments_μB": {"spins along c": {"Mn": 0.024, "Pt1": 0.013, "Pt3": 0.004, "Pt4": 0.008}, "spins along a": {"Mn": 0.03, "Pt1": 0.007, "Pt3": 0.004, "Pt4": 0.006}}}, "structure": {"cell": {"a": 3.899, "c": 11.682}, "sites": [["Mn", "1a", 0, 0, 0], ["Pt", "1c", 0.5, 0.5, 0], ["Pt", "2e", 0, 0.5, 0.5], ["Pt", "2h", 0.5, 0.5, 0.3348], ["Pt", "4i", 0, 0.5, 0.169], ["Al", "2g", 0, 0, 0.3328]], "relaxed_in": "r²SCAN", "starting_structure": "a calculated one from the Alexandria database"}, "ground_state": {"method": "r²SCAN", "program": "dft", "energy_above_hull_meV_per_atom": 18, "magnetic_order": "ferromagnetic", "kind_of_order_is_decided_in_this_method": false}, "notes_on_the_results": {"notes": ["Spin–orbit coupling is added to the collinear state by second variation. In r²SCAN the spin moments within atomic spheres are Mn 4.07, Pt1 0.15, Pt4 0.10 μB.", "The spins lie in the plane at right angles to c. Along c they cost 0.84 meV per magnetic atom more, so K = −0.76 MJ/m³, to within about 0.16 from the k-points and how they are summed.", "In meV per magnetic atom, the energy along a less that along c is made of −0.70 from spin–orbit coupling in second variation with smearing, −0.06 from removing the smearing and −0.08 from the dipolar fields between the atoms (without a sample's shape). Half the change in each element's spin–orbit energy is Mn +0.09, Pt −0.73, Al +0.00. That splits what two elements cause together equally between them, and would add up to the first part if second order were exact.", "Orbital moments are means over a site's atoms, projected on orthogonalised (Löwdin) atomic orbitals, in second variation, and positive where parallel to the atom's spin.", "As a magnet it has no easy axis, and so no magnetic hardness.", "The dipolar part is summed over the spin density of the run without spin–orbit coupling. It leaves out each atom's field on itself, taking an atom to be all the points that lie nearest to it.", "In its projected form, r²SCAN sees the spin density only along the direction that is being tested, so a tilt of the spins away from that direction has no exchange field.", "The finest k-mesh has 5,400 points. The directions' energies are summed on it by tetrahedra, which have no smearing but converge more slowly with the k-mesh. The density, the spin and orbital moments and the elements' shares have a Gaussian smearing of 0.1 eV. The PAW data and the cutoff, of 627 eV, are the defaults of the DFT code.", "The remaining notes are on the crystal's structure and ground state.", "The magnetic order is undecided, since the lowest states are too close to rank with confidence."]}, "run_times": {"this_property": ["r²SCAN single point (12 atoms, 200 k-points, spin-polarised): 58 s on 4 vCPUs (Intel Xeon).", "NumPy and SciPy, dipolar sum over the spin density: 14 s on 4 vCPUs (Intel Xeon).", "r²SCAN single point with force-theorem magnetic anisotropy, continued from the converged state, 2 runs (12 atoms, 200 k-points, spin-polarised): 11 min (1,600-point k-mesh for the non-self-consistent bands) and 19 min (5,400-point k-mesh for the non-self-consistent bands) on 4 vCPUs (Intel Xeon).", "Together these used 2.1 vCPU-hours."]}}